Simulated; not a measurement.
{"formula": "SrSn3I8", "space_group": "R-3m", "property": "spin–orbit splittings at the band edges", "method": {"name": "r²SCAN with spin–orbit coupling", "program": "dft", "known_error": "In our tests on 11 semiconductors with no atom heavier than tellurium, r²SCAN's split-off energies were typically 5% under the measured ones (in Carrier and Wei, arXiv:cond-mat/0403409), while its gaps are usually too narrow, and its spin splittings have had only one test against measurement (Sakano et al., arXiv:1205.3005)."}, "notes": ["The bands, and so the gap, were made self-consistent with spin–orbit coupling, with no atom moved.", "The crystal has an inversion, which with time reversal keeps every level twofold, so no band's spins are split.", "Coordinates of k are in the reciprocal axes of the conventional cell.", "The remaining notes are on the crystal's structure and ground state.", "The gap of a halide in r²SCAN+rVV10 is typically 25 to 35% too narrow, by our tests.", "With spin–orbit coupling a gap in r²SCAN+rVV10 is usually too narrow, so it needn't be nearer the real one than the gap without."], "caution": "Some of these results are doubtful; see the notes after them.", "structure": {"cell": {"a": 9.108, "c": 21.103}, "sites": [["Sr", "3a", 0, 0, 0], ["Sn", "9e", 0.5, 0, 0], ["I", "6c", 0, 0, 0.2466], ["I", "18h", 0.1631, 0.8369, 0.5795]], "relaxed_in": "r²SCAN+rVV10", "starting_structure": "a guess, made by putting other elements into another crystal's structure, and relaxing or resizing it with learned potentials"}, "values": {"r²SCAN_gap_without_the_coupling_eV": 2.3, "r²SCAN_gap_with_the_coupling_eV": 2.18, "valence_top_at": "zone-boundary point k = (0, 0.5, 1)", "conduction_bottom_at": "zone-boundary point k = (0, 0, 1.5)", "valence_spin_splitting_meV": 0, "valence_spin_splitting_coefficient_α_eV_Å": 0, "conduction_spin_splitting_meV": 0, "conduction_spin_splitting_coefficient_α_eV_Å": 0}, "ground_state": {"method": "r²SCAN+rVV10", "program": "dft", "energy_above_hull_meV_per_atom": 7, "magnetic_order": "none"}, "notes_on_the_results": {"notes": ["Without the coupling, the valence edge at the zone-boundary point k = (0, 0.5, 1) has three levels within 250 meV. With it, the second pair of levels there lies 199 meV lower than the first, and the third 221 meV lower. The closest fit to one threefold level has a split-off energy of under 1 meV. That doesn't count as a value, since the fit misses one of the levels by 24 meV.", "Without the coupling, the conduction edge isn't a threefold level that lies clear of the other bands, so it gets no split-off energy."]}, "run_times": {"this_property": ["r²SCAN single point, 2 runs (12 atoms): 13 s (3×3×3 k-mesh) and 22 s (80 k-points) on 4 vCPUs (Intel Xeon).", "r²SCAN single point with band energies (12 atoms, 3×3×3 k-mesh, bands at 35 k-points): 21 s on 16 vCPUs (Intel Xeon).", "r²SCAN single point with band energies, 2 runs (12 atoms, 3×3×3 k-mesh): 18 s (bands at 8 k-points) and 26 s (bands at 24 k-points) on 4 vCPUs (Intel Xeon).", "r²SCAN+SOC single point with band energies (12 atoms, 3×3×3 k-mesh, with a search for the band edges over many further k-points): 26 s on 16 vCPUs (Intel Xeon).", "Together these used 18 vCPU-minutes."]}}